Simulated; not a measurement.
{"series": "Knocking atoms off β-Si₃N₄(0001) with 6.0 OH and 6.0 NH per nm², along the normal", "what_changes": "the kicked atoms", "about": "These values are gathered from the members' own records, and the series may have further members that aren't given here. A pair of members is compared in the methods that have both. The methods disagree on it if two put it in opposite orders, each by more than any stated margin, and it's otherwise too close to tell if one is within that margin. Signs are counted likewise. A percentage is null where the mean size is within the margin. Agreement between methods doesn't show that they're right.", "quantities": [{"quantity": "the least kick that takes it off, in eV", "methods_and_checks": ["Molecular dynamics in r²SCAN in VASP, on few k-points, with each threshold found to within 3%. Where surfaces are compared, each has one site, chosen for its few bonds to the host, and beside a foreign atom if any is. It needn't be the easiest site. A group's atoms all get the same velocity, and the threshold for a recoil of just one of them could be quite different. A sample was searched again in other functionals. Three thresholds in r²SCAN were checked against electron-beam damage. A threshold's largest part is the energy to free an atom, which was checked by 24 elements' cohesive energies, without zero-point or spin–orbit terms. In r²SCAN those are a mean of 0.36 eV (6%) off, and the differences between elements 0.51 eV (25%), of which 94% have the right sign. The three thresholds meet the marks that were set beforehand, and those differences miss theirs, of 20%. Neither check has a surface of this sort, so it's unchecked."], "members": [{"member": "H from atom 123, with 1 bond to N", "r²SCAN": 5.26}, {"member": "H from atom 135, with 1 bond to O", "note": "After a weaker kick it comes back while moving fast sideways, and might then bounce off.", "r²SCAN": 7.31}, {"member": "N from atom 93, with 3 bonds to Si", "r²SCAN": 13.8}, {"member": "NH from atom 96, with 2 bonds to Si", "note": "Its own record lists doubts.", "r²SCAN": 11.1}, {"member": "OH from atom 132, with 1 bond to Si", "r²SCAN": 6.83}, {"member": "Si(OH) from atom 84, with 3 bonds to N", "note": "After a weaker kick it comes back while moving fast sideways, and might then bounce off.", "r²SCAN": 21.3}]}, {"quantity": "the frozen removal energy, in eV", "methods_and_checks": ["In VASP, on few k-points. The energy to take the kicked atoms far away with every atom frozen, theirs and the slab's, as single points on the r²SCAN structure. The slab and the free atoms are each neutral, and each the lowest that a few starting spins led to. The other methods start from r²SCAN's electronic states, and only rVV10 has long-range dispersion. Nothing relaxes, so it's more than a desorption energy. It can't be measured."], "members": [{"member": "H from atom 123, with 1 bond to N", "r²SCAN": 4.86, "r²SCAN+rVV10": 4.89, "PBEsol": 5.01, "RPBE": 4.59, "HSE06": 4.97}, {"member": "H from atom 135, with 1 bond to O", "r²SCAN": 5.15, "r²SCAN+rVV10": 5.18, "PBEsol": 5.23, "RPBE": 4.78, "HSE06": 5.28}, {"member": "N from atom 93, with 3 bonds to Si", "r²SCAN": 11.67, "r²SCAN+rVV10": 11.76, "PBEsol": 11.86, "RPBE": 10.93, "HSE06": 11.7}, {"member": "NH from atom 96, with 2 bonds to Si", "note": "Its own record lists doubts.", "r²SCAN": 7.55, "r²SCAN+rVV10": 7.68, "PBEsol": 7.85, "RPBE": 6.78, "HSE06": 7.52}, {"member": "OH from atom 132, with 1 bond to Si", "r²SCAN": 5.92, "r²SCAN+rVV10": 6.02, "PBEsol": 6.26, "RPBE": 5.45, "HSE06": 5.86}, {"member": "Si(OH) from atom 84, with 3 bonds to N", "r²SCAN": 13.15, "r²SCAN+rVV10": 13.43, "PBEsol": 13.36, "RPBE": 11.74, "HSE06": 13.32}], "agreement": {"margin": 0.1, "all methods": {"on_each_member's_sign": {"agree": 6, "disagree": 0}, "on_each_pair's_order": {"agree": 15, "disagree": 0}}, "r²SCAN+rVV10 against r²SCAN": {"on_each_member's_sign": {"agree": 6, "disagree": 0}, "on_each_pair's_order": {"agree": 15, "disagree": 0}, "mean_difference": 0.11, "mean_absolute_difference_as_percent_of_the_mean_size": 1.4, "mean_absolute_difference_in_changes_between_members_as_percent_of_their_mean_size": 2.5}, "PBEsol against r²SCAN": {"on_each_member's_sign": {"agree": 6, "disagree": 0}, "on_each_pair's_order": {"agree": 15, "disagree": 0}, "mean_difference": 0.212, "mean_absolute_difference_as_percent_of_the_mean_size": 2.6, "mean_absolute_difference_in_changes_between_members_as_percent_of_their_mean_size": 2.8}, "RPBE against r²SCAN": {"on_each_member's_sign": {"agree": 6, "disagree": 0}, "on_each_pair's_order": {"agree": 15, "disagree": 0}, "mean_difference": -0.672, "mean_absolute_difference_as_percent_of_the_mean_size": 8.3, "mean_absolute_difference_in_changes_between_members_as_percent_of_their_mean_size": 11.4}, "HSE06 against r²SCAN": {"on_each_member's_sign": {"agree": 6, "disagree": 0}, "on_each_pair's_order": {"agree": 15, "disagree": 0}, "mean_difference": 0.0583, "mean_absolute_difference_as_percent_of_the_mean_size": 1.1, "mean_absolute_difference_in_changes_between_members_as_percent_of_their_mean_size": 2.7}}}]}